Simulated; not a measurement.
{"material": "amorphous Si₆₄Mg₃₆ oxynitride with 63% N", "family": "silicate glasses and oxynitrides", "design": {"base": "Si", "second": "Mg", "second_percent": 36, "third": null, "third_percent": 0, "fourth": null, "fourth_percent": 0, "nitrogen": 63}, "nominal_atomic_percent": {"Mg": 16.02, "N": 34.96, "O": 20.53, "Si": 28.48}, "method": "One cell of this glass, which learned potentials quenched from the melt and DFT then relaxed. One cell's values scatter about the glass's. Springs kept the hot anions from pairing. So fast a quench leaves more disorder than a real glass has, and the composition may really crystallise or unmix. VASP then calculated the cells in r²SCAN+rVV10 at one k-point, without spin. A learned potential proposes how the ions follow a strain or a field, and directions in which it slides are pinned. That can leave one cell's modulus a fifth too high. The moduli are Voigt's averages, an upper bound. Neighbours are counted within 1.32 times the cation's usual distance to its three nearest anions, and their means are over the cations. The mean bond length averages each kind of bond's median. The formation energy is from the elements' crystals and molecules, with no correction. The electrons' responses are plain r²SCAN's. The spectrum is of independent electrons on a finer mesh, with the empty bands raised by HSE06's shift. Tauc's line is fitted where α is 30,000 to 200,000 per cm, and no gap is given where it ends well below the cells' lowest transitions. The index is at 633 nm, from ε∞ in a finite field, with that spectrum's dispersion.", "check_against_measurements": {"summary": "Against measurements on dense films and bulk glasses of oxides and oxynitrides, this method's mean error, and its root-mean-square error in a change, were: density 1% low and 5% (45 cases); Young's modulus 18% low and 21% (29 cases); index 1% high and 3% (34 cases); dielectric constant κ 3% low and 37% (76 cases); Tauc gap 13% low and 23% (31 cases, and 1 with no value). Over amorphous materials of all sorts, they were 1% high and 2% for 50 bond lengths, and 1% high and 13% for 53 coordination numbers. No formation energy or thermal conductivity was compared.", "properties": {"density": {"bar": "met", "least_change_taken_as_resolved": "12%"}, "Young's modulus": {"bar": "missed, with an error in a change of 21% (23% among films), against a bar of 11% and 64% for predicting no change", "least_change_taken_as_resolved": "26%"}, "refractive index": {"bar": "missed, with an error in a change of 4.1% among films, against a bar of 3.5% and 19% for predicting no change", "least_change_taken_as_resolved": "7%"}, "dielectric constant κ": {"bar": "missed, with an error in a change of 37% (45% among films), against a bar of 15% and 90% for predicting no change", "least_change_taken_as_resolved": "45%"}, "Tauc gap": {"bar": "missed, with an error in a change of 23%, against a bar of 9% and 39% for predicting no change", "least_change_taken_as_resolved": "26%"}, "mean bond length": {"bar": "missed, with an error in a change of 2.7% among films, against a bar of 2% and 22% for predicting no change", "least_change_taken_as_resolved": "4%"}, "mean coordination number": {"bar": "missed, with an error in a change of 13% (15% among films), against a bar of 10% and 69% for predicting no change", "least_change_taken_as_resolved": "17%"}}}, "atoms_in_the_cell": {"Mg": 15, "N": 34, "O": 20, "Si": 28}, "density_g_per_cm3": 2.95, "youngs_modulus_gpa": 177.32, "mean_coordination": 4.209, "mean_bond_length_angstrom": 1.871, "formation_energy_ev_per_atom": -1.797, "bulk_modulus_gpa": 123.813, "shear_modulus_gpa": 70.292, "failures": [], "structure_from_the_learned_potential": {"cubic_cell_side_angstrom": 10.325, "positions_angstrom": {"Mg": [[4.948, 7.712, 6.685], [8.085, 9.256, 3.545], [2.468, 2.905, 4.872], [10.184, 8.26, 8.314], [3.151, 4.05, 8.754], [3.581, 6.687, 3.643], [7.806, 5.939, 5.495], [1.568, 0.362, 6.15], [8.202, 10.071, 10.166], [4.499, 10.207, 4.607], [7.31, 2.942, 5.483], [3.114, 8.201, 0.121], [0.597, 4.848, 1.492], [5.883, 2.381, 8.67], [5.494, 6.119, 9.277]], "N": [[6.0, 1.789, 6.607], [7.304, 2.769, 3.343], [2.419, 0.975, 0.346], [6.164, 10.196, 3.188], [10.275, 9.219, 6.532], [6.237, 0.37, 8.925], [10.273, 1.401, 2.147], [1.535, 4.678, 5.38], [9.829, 4.707, 3.378], [1.996, 8.249, 1.852], [8.768, 3.818, 1.125], [10.071, 6.092, 8.045], [8.382, 8.121, 9.24], [0.53, 2.324, 4.714], [5.003, 1.886, 1.787], [10.27, 9.502, 0.42], [3.933, 6.202, 5.685], [7.593, 5.703, 3.063], [0.933, 9.745, 4.093], [1.316, 0.831, 8.121], [5.625, 8.058, 8.71], [9.008, 4.296, 5.999], [9.865, 1.635, 10.001], [8.818, 0.436, 4.663], [9.697, 6.87, 1.389], [7.604, 9.52, 6.947], [9.283, 7.562, 4.287], [5.024, 4.891, 2.065], [4.73, 9.56, 0.814], [3.278, 1.159, 5.547], [7.1, 6.04, 0.423], [3.802, 2.118, 8.306], [7.515, 8.629, 1.472], [6.242, 3.533, 10.238]], "O": [[6.292, 4.692, 5.553], [2.398, 5.477, 2.302], [2.366, 5.892, 7.8], [5.43, 7.423, 2.477], [3.594, 3.776, 0.438], [0.222, 3.393, 8.04], [1.476, 4.873, 10.029], [5.108, 9.581, 6.381], [3.077, 0.357, 2.793], [3.87, 6.399, 0.093], [1.268, 7.491, 9.718], [1.498, 7.365, 5.523], [4.916, 4.863, 7.925], [3.53, 9.708, 8.897], [4.029, 3.532, 5.956], [7.676, 1.218, 1.241], [9.126, 1.31, 7.311], [6.97, 6.948, 6.898], [8.172, 4.316, 8.698], [3.478, 8.582, 4.054]], "Si": [[1.135, 5.987, 8.921], [9.455, 4.578, 7.639], [10.252, 0.988, 3.883], [5.099, 3.424, 1.095], [5.139, 9.535, 9.396], [3.515, 5.266, 1.186], [8.185, 7.426, 0.459], [10.313, 1.805, 8.338], [2.759, 0.911, 8.926], [7.641, 4.415, 10.23], [6.23, 0.18, 7.149], [6.269, 6.044, 2.029], [4.245, 1.993, 6.594], [4.887, 4.887, 6.277], [5.933, 8.987, 1.966], [9.233, 6.394, 3.081], [8.242, 4.068, 2.82], [7.244, 8.132, 7.979], [9.083, 2.111, 1.103], [0.676, 0.673, 0.675], [8.967, 10.301, 6.308], [0.064, 3.98, 4.96], [0.271, 8.383, 5.094], [2.234, 5.991, 6.082], [2.3, 9.257, 3.167], [3.796, 0.691, 1.383], [0.601, 8.075, 0.949], [6.561, 1.439, 2.522]]}}, "structure_relaxed_by_dft": {"cubic_cell_side_angstrom": 10.31, "positions_angstrom": {"Mg": [[4.928, 7.705, 6.677], [8.073, 9.237, 3.545], [2.466, 2.904, 4.865], [10.185, 8.273, 8.329], [3.144, 4.044, 8.734], [3.54, 6.667, 3.642], [7.792, 5.928, 5.476], [1.561, 0.362, 6.129], [8.175, 10.063, 10.152], [4.495, 10.189, 4.598], [7.308, 2.95, 5.487], [3.117, 8.186, 0.125], [0.581, 4.815, 1.492], [5.871, 2.391, 8.651], [5.478, 6.109, 9.267]], "N": [[5.994, 1.793, 6.595], [7.307, 2.761, 3.345], [2.42, 0.98, 0.339], [6.155, 10.179, 3.193], [10.265, 9.212, 6.528], [6.233, 0.379, 8.915], [10.262, 1.394, 2.135], [1.537, 4.669, 5.382], [9.816, 4.701, 3.376], [1.999, 8.226, 1.862], [8.752, 3.817, 1.126], [10.064, 6.095, 8.019], [8.371, 8.104, 9.227], [0.53, 2.323, 4.693], [4.996, 1.882, 1.789], [10.269, 9.481, 0.401], [3.927, 6.19, 5.678], [7.577, 5.699, 3.06], [0.928, 9.726, 4.087], [1.309, 0.826, 8.103], [5.622, 8.048, 8.696], [8.997, 4.288, 5.987], [9.842, 1.633, 9.978], [8.807, 0.437, 4.655], [9.679, 6.862, 1.391], [7.596, 9.501, 6.939], [9.268, 7.55, 4.287], [5.005, 4.879, 2.063], [4.72, 9.547, 0.813], [3.271, 1.157, 5.531], [7.081, 6.034, 0.43], [3.795, 2.117, 8.287], [7.504, 8.628, 1.469], [6.23, 3.535, 10.22]], "O": [[6.285, 4.682, 5.534], [2.373, 5.447, 2.306], [2.373, 5.876, 7.796], [5.414, 7.418, 2.472], [3.585, 3.76, 0.423], [0.236, 3.396, 8.02], [1.468, 4.867, 10.027], [5.107, 9.573, 6.368], [3.07, 0.349, 2.793], [3.863, 6.384, 0.094], [1.279, 7.477, 9.708], [1.504, 7.356, 5.512], [4.917, 4.844, 7.918], [3.523, 9.688, 8.877], [4.018, 3.527, 5.947], [7.662, 1.217, 1.241], [9.105, 1.316, 7.297], [6.95, 6.936, 6.87], [8.175, 4.316, 8.689], [3.485, 8.564, 4.058]], "Si": [[1.133, 5.979, 8.909], [9.449, 4.581, 7.618], [10.242, 0.981, 3.871], [5.091, 3.417, 1.093], [5.136, 9.526, 9.38], [3.491, 5.247, 1.181], [8.172, 7.42, 0.463], [10.297, 1.809, 8.318], [2.754, 0.908, 8.903], [7.629, 4.411, 10.215], [6.231, 0.187, 7.138], [6.248, 6.035, 2.03], [4.239, 1.989, 6.58], [4.884, 4.878, 6.266], [5.923, 8.977, 1.968], [9.222, 6.385, 3.079], [8.231, 4.066, 2.823], [7.237, 8.11, 7.96], [9.071, 2.113, 1.101], [0.678, 0.67, 0.659], [8.951, 10.286, 6.298], [0.068, 3.976, 4.952], [0.27, 8.371, 5.095], [2.235, 5.983, 6.081], [2.301, 9.236, 3.176], [3.788, 0.692, 1.385], [0.606, 8.059, 0.955], [6.554, 1.436, 2.529]]}}, "run_times": ["melt and quench on the learned potential PET-MAD-S 1.6, 6 runs (97 to 103 atoms): 5,450 to 7,848 s each on 4 vCPUs (AMD EPYC).", "r²SCAN+rVV10 relaxation in VASP, 6 runs (97 to 103 atoms): 172 to 270 s each on 16 vCPUs (AMD EPYC, Intel Xeon).", "r²SCAN response to a field in VASP, 4 runs (97 to 103 atoms): 498 to 594 s each on 16 vCPUs (AMD EPYC, Intel Xeon).", "r²SCAN+rVV10 force constants in VASP, 4 runs (97 to 103 atoms): 315 to 1,181 s each on 16 vCPUs (AMD EPYC, Intel Xeon).", "r²SCAN+rVV10 elastic constants in VASP, 6 runs (97 to 103 atoms): 499 to 957 s each on 16 vCPUs (AMD EPYC, Intel Xeon).", "HSE06 levels in VASP, 4 runs (97 to 103 atoms): 77 to 120 s each on 16 vCPUs (Intel Xeon).", "r²SCAN optical spectrum in VASP, 4 runs (97 to 103 atoms): 317 to 397 s each on 16 vCPUs (AMD EPYC, Intel Xeon)."]}